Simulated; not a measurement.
{"formula": "K3CoRh2Se6", "space_group": "C2/m", "property": "electric field gradients and quadrupole couplings", "method": {"name": "r²SCAN", "program": "dft", "known_error": "In our tests on 74 crystals, 83 quadrupole couplings of various elements lay typically 10% from the measured ones, and within 25% four times in five, though small ones can be far off."}, "notes": ["The gradients are for atoms at rest. Vzz is the tensor's principal value of largest size. A coupling is the size of eQVzz/h, for the isotope's tabulated quadrupole moment Q (Stone, IAEA, INDC(NDS)-0833, 2021). A site's number counts its element's sites in the structure's order."], "structure": {"cell": {"a": 6.573, "b": 11.385, "c": 7.488, "beta": 107.01}, "sites": [["K", "2a", 0, 0, 0], ["K", "4g", 0, 0.3299, 0], ["Co", "2d", 0, 0.5, 0.5], ["Rh", "4h", 0, 0.1666, 0.5], ["Se", "4i", 0.2317, 0, 0.6698], ["Se", "8j", 0.2186, 0.3376, 0.6686]], "relaxed_in": "r²SCAN", "starting_structure": "a calculated one from the Alexandria database"}, "values": {"sites": {"K1": {"Vzz_1e21_V_per_m2": -2.43, "asymmetry": 0.04, "isotope": "39K", "quadrupole_coupling_size_MHz": 3.55, "highest_NQR_line_MHz": 1.77}, "K2": {"Vzz_1e21_V_per_m2": -2.41, "asymmetry": 0.03, "isotope": "39K", "quadrupole_coupling_size_MHz": 3.51, "highest_NQR_line_MHz": 1.76}, "Co": {"Vzz_1e21_V_per_m2": 0.59, "asymmetry": 0.14, "Vzz_axis": "at 56° to its shortest bond (to Se)", "isotope": "59Co", "quadrupole_coupling_size_MHz": 6.01, "highest_NQR_line_MHz": 1.29}, "Rh": {"Vzz_1e21_V_per_m2": 1.76, "asymmetry": 0.03}, "Se1": {"Vzz_1e21_V_per_m2": -7.48, "asymmetry": 0.33}, "Se2": {"Vzz_1e21_V_per_m2": -7.67, "asymmetry": 0.33}}}, "ground_state": {"method": "r²SCAN", "program": "dft", "energy_above_hull_meV_per_atom": 37, "magnetic_order": "none"}, "notes_on_the_results": {"notes": ["By Löwdin's projections, Co's d orbitals hold 7.77 electrons, and dxy + dx²−y² − (dxz + dyz)/2 − dz² is −0.07, with z along the axis of Vzz. These counts move charge from anions to cations, so they compare only between sites with like neighbours, and to about 0.03 electron. A positive imbalance makes Vzz more positive, but uneven p orbitals, which aren't counted, often outweigh it.", "The remaining notes are on the crystal's structure and ground state.", "At its size, the gap in r²SCAN is typically 20 to 40% too narrow, by our tests, and can be under half the real one."]}, "run_times": {"this_property": ["r²SCAN single point with electric field gradients (12 atoms, 180 k-points): 39 s on 4 vCPUs (Intel Xeon).", "r²SCAN single point (12 atoms, 180 k-points): 27 s on 4 vCPUs (AMD EPYC).", "Together these used 4.4 vCPU-minutes."]}}